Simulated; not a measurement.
{"formula": "K2SnTeSe2", "space_group": "P-1", "property": "Bader charges", "method": {"name": "r²SCAN+rVV10, with Bader's analysis of the density", "program": "our DFT code", "known_error": "In our tests on over 100 crystals, our DFT code's and VASP's mean charges of an element differed by 0.01 e in the median, and by about 0.3 e at most, in perchlorates, where our DFT code's match a calculation with all the electrons."}, "notes": ["A Bader charge is not an oxidation state: in a salt it's usually smaller, and in an alloy it also counts how the atoms share the space.", "Our own script averages the atoms' charges, and gives any maximum of the density on a bond between two like atoms of a non-metal or metalloid to those atoms.", "The values leave out spin–orbit coupling.", "The remaining notes are on the crystal's structure and ground state.", "The gap in r²SCAN+rVV10 is typically 20 to 30% too narrow, by our tests."], "values": {"mean_charges_e": {"K": 0.82, "Sn": 1.04, "Te": -0.66, "Se": -1.01}, "mean_basin_volumes_Å3": {"K": 22.9, "Sn": 23.3, "Te": 46.0, "Se": 45.8}}, "structure": {"cell": {"a": 6.941, "b": 7.541, "c": 8.852, "alpha": 75.55, "beta": 77.47, "gamma": 68.44}, "sites": [["K", "2i", 0.1159, 0.2195, 0.0862], ["K", "2i", 0.3766, 0.5022, 0.3081], ["Sn", "2i", 0.3334, 0.0699, 0.6967], ["Te", "2i", 0.2624, 0.9387, 0.4458], ["Se", "2i", 0.1368, 0.4166, 0.7086], ["Se", "2i", 0.3497, 0.8116, 0.9371]], "relaxed_in": "r²SCAN+rVV10", "starting_structure": "a calculated one from the Open Quantum Materials Database"}, "ground_state": {"method": "r²SCAN+rVV10", "program": "our DFT code", "energy_above_hull_meV_per_atom": 33, "magnetic_order": "none"}, "run_times": {"this_property": ["Our DFT code, r²SCAN+rVV10 single point with Bader charges (12 atoms, 100 k-points): 12 s on 16 vCPUs (AMD EPYC)."]}}